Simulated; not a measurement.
{"formula": "SrMgAsF", "space_group": "P4/nmm", "property": "electronic permittivity and Born charges", "method": {"name": "HSE06 perturbation theory, with the ions held, on the structure from r²SCAN", "program": "dft", "known_error": "In our tests of HSE06 on 19 crystals without moments, the electronic permittivity was typically 2% from the measured one, and at worst 35% too low."}, "notes": ["The indices and the reflectance, at normal incidence, hold well below the gap and above the vibrations, and the polarisability is by Clausius and Mossotti's relation. A single permittivity is a mean over directions, and the single index and the reflectance follow from the mean electronic permittivity. The principal indices are listed lowest first, and the birefringence is their spread.", "Tensors have x along a and y in the plane of a and b, and a Born tensor is that of the atom at its site's listed position, with a row for each direction of the field.", "The structure's stability wasn't tested in HSE06.", "The remaining notes are on the crystal's structure and ground state.", "The gap in r²SCAN is typically 20 to 30% too narrow, by our tests."], "values": {"electronic_permittivity": 5.54, "refractive_index": 2.35, "principal_refractive_indices": [2.081, 2.479, 2.479], "birefringence": 0.398, "reflectance_below_the_gap": 0.163, "electronic_polarisability_Å3_per_formula_unit": 11.9, "electronic_permittivity_tensor": [[6.14, 0, 0], [0, 6.14, 0], [0, 0, 4.33]], "born_charges_e": [{"site": "Sr", "mean": 2.9, "tensor": [[2.69, 0, 0], [0, 2.69, 0], [0, 0, 3.33]]}, {"site": "Mg", "mean": 1.28, "tensor": [[1.65, 0, 0], [0, 1.65, 0], [0, 0, 0.53]]}, {"site": "As", "mean": -2.46, "tensor": [[-2.93, 0, 0], [0, -2.93, 0], [0, 0, -1.52]]}, {"site": "F", "mean": -1.72, "tensor": [[-1.41, 0, 0], [0, -1.41, 0], [0, 0, -2.34]]}]}, "structure": {"origin_choice": 2, "cell": {"a": 4.261, "c": 9.153}, "sites": [["Sr", "2c", 0.25, 0.25, 0.3567], ["Mg", "2a", 0.75, 0.25, 0], ["As", "2c", 0.25, 0.25, 0.8263], ["F", "2b", 0.75, 0.25, 0.5]], "relaxed_in": "r²SCAN", "starting_structure": "a calculated one, made by putting other elements into a structure from the Materials Project or the Crystallography Open Database and relaxing it with the learned potential PET-OMat"}, "ground_state": {"method": "r²SCAN", "program": "dft", "energy_above_hull_meV_per_atom": 19, "magnetic_order": "none"}, "run_times": {"this_property": ["HSE06 single point (8 atoms, 32 k-points): 9 s on 16 vCPUs (AMD EPYC).", "HSE06 DFPT permittivity and Born charges with their ground state (8 atoms, 32 k-points, 600-point k-mesh for the field's response in a reduced basis, 1,176-point k-mesh for the sum of the electric susceptibility, 18-point k-mesh for the exact exchange in that response): 10 min on 32 vCPUs (AMD EPYC).", "Together these used 5.5 vCPU-hours."]}}